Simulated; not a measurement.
{"formula": "VRh4Pt2", "space_group": "C2/m", "property": "optical response and colour of a metal", "method": {"name": "r²SCAN", "program": "dft", "known_error": "In our tests on 21 metals, its reflectance near 633 nm missed the measured one by 4 percentage points in the median, but by 19 to 28 in copper, TiN and AuAl₂, and in an earlier test by 38 in VN."}, "notes": ["The spectrum is that of independent particles, without local fields or spin–orbit coupling. The free electrons' damping isn't calculated, but taken as 0.1 eV. The transitions between bands are smeared by 0.1 eV, and their lifetimes, which would smooth peaks and dips, are left out.", "A reflectance is a flat surface's at normal incidence, and the colour is that of its mirror reflection in daylight. They and ε are means over polarisations. The film is free-standing and has that mean ε, and the sunlight is AM1.5G. The sphere is far smaller than the wavelength, and a value for a range is a mean over photon energy.", "The lowest plasmon is taken as the first energy at which ε₁ rises through zero with an ε₂ under 2, or under 5 if that zero is sharp."], "values": {"unscreened_plasma_energy_of_free_electrons_eV": 4.06, "least_unscreened_plasma_energy_over_polarisations_eV": 3.57, "polarisation_of_plasmon_and_onset": "in the direction in which the crystal conducts best", "lowest_plasmon_eV": null, "interband_onset_eV": null, "reflectance_percent": {"450 nm": 75, "550 nm": 76, "633 nm": 78, "650 nm": 78}, "permittivity_at_633_nm": {"ε1": -31, "ε2": 41}, "interband_ε2": {"0.5 eV": 222, "0.75 eV": 154, "1 eV": 106, "1.25 eV": 78, "1.5 eV": 69, "2 eV": 38, "3 eV": 17, "5 eV": 4.9}, "plasmonic_quality_−ε1/ε2_at_633_nm": 0.75, "colour_CIELAB": {"L*": 90, "a*": 1, "b*": 1, "C*": 2}, "sunlight_absorbed_by_an_opaque_piece_percent": 22, "daylight_through_a_10_nm_film_percent": 9, "width_of_hyperbolic_range_eV": 0.0, "absorption_of_a_small_sphere_in_water_um2_per_um3": {"400 to 700 nm": 6.8, "700 to 1350 nm": 1.7}, "mean_interband_ε2_from_800_to_2500_nm": 118}, "structure": {"cell": {"a": 8.574, "b": 3.83, "c": 6.029, "beta": 97.96}, "sites": [["V", "2a", 0, 0, 0], ["Rh", "4i", 0.1409, 0, 0.4178], ["Rh", "4i", 0.4329, 0, 0.2887], ["Pt", "4i", 0.2884, 0, 0.8609]], "relaxed_in": "r²SCAN", "starting_structure": "a calculated one from the Alexandria database"}, "ground_state": {"method": "r²SCAN", "program": "dft", "energy_above_hull_meV_per_atom": 39, "magnetic_order": "none"}, "notes_on_the_results": {"notes": ["The free electrons' plasma energy is 4.06 eV (4.4 at 15° from a, 4.2 along b and 3.6 at 23° from c). The plasmon is given for light polarised in the direction in which the crystal conducts best. That polarisation's ε₁ first rises through zero at 8.88 eV, but with an ε₂ of 2.2 that is too damped to count as a plasmon. With such a loss a zero counts only if its width is under a fifth of its energy, and this one's width is 3.66 eV. That polarisation has no plasmon up to 24 eV.", "For light polarised in the direction in which the crystal conducts best, the ε₂ of the transitions between bands is already over 1 at 0.3 eV, the lowest energy that is looked at, so no onset is given.", "The absorption of a small sphere of it in water has no strong, clear peak between 0.5 and 5 eV, but rises to 81 μm² per μm³ by 5 eV. The sphere's plasmon needs ε₁ near −3.5 and a small ε₂.", "From 0.3 eV, the lowest energy that is looked at, to 0.59 eV, ε₁ is negative for one polarisation and positive for another. But to count as hyperbolic it has to be larger in size than ε₂ in both, and no such range is 0.05 eV wide. Within that stretch it comes nearest at 0.42 eV, where ε is −52 + 288i at 28° from a and 22 + 237i at 36° from c."]}, "run_times": {"this_property": ["r²SCAN single point with independent-particle optics (7 atoms, 588 k-points, 126 bands, k·p interpolation between the k-points): 2.5 min on 4 vCPUs (AMD EPYC)."]}}